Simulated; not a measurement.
{"title": "Selective deposition: Hf(MeCp)₂Me₂ [dimethylbis(methylcyclopentadienyl)hafnium] on a layer of the inhibitor Hacac [acetylacetone (enol)] on bare Cu(111)", "layer": {"each_molecule_binds_by": "Hacac → C₅H₇O₂* + ½ H₂", "molecules_in_the_full_cell": 4, "molecules_per_nm2": 2.7, "note": "The layer is taken as given here, whether or not it would form and last at a process's temperature."}, "notation": "A star marks what is bound to the surface, and an inhibitor's group is written as its formula in square brackets.", "series": [{"series": "Selective deposition: Hf(MeCp)₂Me₂ [dimethylbis(methylcyclopentadienyl)hafnium] on a layer of Hacac [acetylacetone (enol)] on each surface", "what_changes": "the surface"}, {"series": "Selective deposition: each precursor on a layer of Hacac [acetylacetone (enol)] on bare Cu(111)", "what_changes": "the precursor"}, {"series": "Selective deposition: Hf(MeCp)₂Me₂ [dimethylbis(methylcyclopentadienyl)hafnium] on a layer of each inhibitor on bare Cu(111)", "what_changes": "the inhibitor"}], "method": {"slab": "The slab was cut from the bulk crystal, with 4 atomic layers. The lowest 2 are held at the bulk's places. Its pattern was then repeated in a wider cell. Learned potentials proposed the layer's packing. For this record DFT relaxed all but the 54 held atoms of the slab's 164 (Cu₁₀₈C₂₀H₂₈O₈), in a periodic cell of 13.08 by 13.08 Å at 120° (1.48 nm²) that is 30 Å high. Those atoms and that height are the full layer's.", "dft": "Plane-wave PAW DFT, with a cutoff of 540 eV (around which the plane waves fade out), a 2×2 mesh of k-points shifted from Γ by 0.5 and 0.5 of a step, Gaussian smearing of 0.2 eV and a dipole correction. Each gas is one molecule in a box, at the same cutoff. Structures were converged on r²SCAN+rVV10's own forces, to 0.05 eV/Å, or at worst 0.1, unless a doubt says otherwise, by our optimiser, in which a learned potential only chooses the next point. Each energy is then a single point with a search for lower electronic states, magnetic ones included. The values in optB88-vdW and rev-vdW-DF2 are such single points on r²SCAN+rVV10's structures, and not those methods' own minima or saddles.", "search": "The structures were proposed by the potential PET-MAD (PET-MAD-S 1.6, learned from r²SCAN without spin), with D3(BJ) added. For binding, the whole precursor was dropped on the layer from up to 28 starts, and the lowest were briefly annealed with the layer. A reaction's own start counts as bound too, unless the potential's way in to it has a hump that would hinder it. A lower start behind such a hump is noted, or listed as a reaction if it binds by over 1.8 eV. Each search's energies count from the lowest, in DFT, of a few forms of the layer alone, among them any lower one that it had itself made. These reactions were searched, unless a note says otherwise: the sort that is fastest on the clean face and up to two others, at the roomiest places that the layer leaves, and the likeliest of a few sorts of attack on the inhibitor. For each, the precursor was lowered into the layer from up to 28 starts, held with its bonds half made, and annealed. The lowest structures were climbed to saddles, or scanned along those bonds. Where the top was low, the precursor was also drawn back out by stages, to look for a higher point on its way in. DFT then converged the best path's top and its products, but didn't follow the path between them. A saddle has a negative curvature in DFT along the reacting bonds, and may have soft unstable motions besides. Where none was reached, the top is a structure that springs held, without the springs' energy, which can lie above or below the true saddle. Where the way in has a top too, the values are for the one whose free energy at 500 K is estimated to be higher, and each rate takes whichever is higher by its own method and temperature. A second learned potential also annealed some of the best structures, and its structure is used where DFT found that clearly lower. A lower pose or path, or another reaction altogether, may exist.", "states": "All of these are r²SCAN+rVV10's, unless a key names another method. An atom's number is its place in the cell, and a bonded neighbour is any atom within about 1.3 times the sum of the covalent radii, which at a saddle can be a mere contact. Energies count from the surface before the step, with any arriving gas far away. Atoms' moments are Hirshfeld's. The dipole is the whole cell's, and is positive where its positive end is on top. The room above a site is the mean distance to the inhibitors' nearest heavy atom from points 1.5, 3 and 4.5 Å above it, each counted up to 6 Å. Positions are those of the precursor and the atoms that hold it, with the vacuum along +z.", "rates": "Rates are by transition-state theory, from each named method's energies on r²SCAN+rVV10's structures, with a value for each temperature. The spread is the range of the methods' logarithms. rev-vdW-DF2 and optB88-vdW are close kin, so their agreement shows little. Gases are ideal, with their translation, rigid rotation, symmetry number and spin. Estimated vibrations come from a rule of ours, which turns a gas's rigid motions into soft vibrations and is fitted to calculated ones, so their prefactors are only typical ones. On 919 calculated states, most of them outside that fit, it misses the free energy's thermal part by 12% on average (about 13-fold in a rate at 280 °C), and by far more with bulky ligands, so it's shifted to match a like calculated state where there is one. For a bulky precursor that is bonded or reacting on an insulator's layer, that shift instead comes from fits of ours to how tightly its structure is held, made on about 4,000 calculated states. With each face left out in turn, they miss those states' thermal part by 5% on average (about threefold in a rate at 250 °C). They're less sure in the most crowded states, and at a top that is no saddle. On a conductor's layer the same fits are used, and are less sure, since they were made on insulators. They're corrected there by half of their mean miss on the clean face, for that precursor or else for others. Every site is taken to cover 0.2 nm², to match the calculated one, to ignore its neighbours and to trap each molecule that strikes it while it's empty. Desorption follows from that by detailed balance. “At once” marks a constant over kT/h, about 10¹³ s⁻¹, where this theory fails and no spread is given. A reaction's rate is how fast an unreacted site is converted for good, if that were its only reaction. A product can fall back until its by-product leaves, or until a further step uses it up, which is assumed to take a second. Only the time that a site spends unreacted is counted, so a rate can exceed that step's. An H atom that splits off an arriving molecule on a metal is assumed not to return. The rate includes the wait for a molecule, so it can't exceed the collisions, and methods that all reach that limit may still differ on the barrier. Tunnelling, other conformers and a weakly bound molecule's free gliding are left out, so the spread isn't the whole error. These are single steps on an ideal face, and not rates of growth."}, "known_errors": ["A second check judged r²SCAN+rVV10's mean errors by pass marks that we fixed beforehand. Its measurements are mostly of small molecules, and its desorptions mostly of weakly bound ones, near 200 K. The 55 free-energy barriers to desorption from metals were 22% off, mostly too high, which passes, but is no better than guessing one value for all (rev-vdW-DF2 was 30% off, mostly too low, and misses). Without Au and Ag r²SCAN+rVV10's error is 32%, which would miss. The 31 on bare oxides and graphite were 18% off, which passes (rev-vdW-DF2 was 29% off, and misses). The 20 prefactors of desorption were 1.5 decades off, mostly too high, which only just passes, but is no better than guessing one value for all. The 16 free-energy barriers to a first reaction on metals were 26% off, mostly too low, which misses (rev-vdW-DF2 was 26% off, mostly too low, and misses). The 14 free-energy barriers to a layer's decomposition on metals were 51% off, mostly too high, which misses, and is no better than guessing one value for all (rev-vdW-DF2 was 50% off, and misses). The worst was four times too high, in a perfect layer that left its fragments no free site, and 3 more layers gave no value. The 10 chances that a precursor reacts at a collision were 4.2 decades off, too high in 8, which misses, and is no better than guessing one value for all (rev-vdW-DF2 was 4.0 decades off, too high in 8, and misses). About half of those references are our estimates from the dose that saturates a face, whereas the calculation is for its best site. The 12 chances that H₂ or CH₄ reacts at a collision with a metal were 1.6 decades off, too high in 12, which passes (rev-vdW-DF2 was 1.0 decades off, too high in 10, and passes). The 43 full layers' densities were 27% off, which misses. On metals the outcome was right for 42 of 43 molecules that react on heating, and 18 of 27 that leave whole, which misses. Another 5 of its slowest cases hadn't ended. No rate was checked for a precursor of Mo, Ru or Hf, on a native oxide, or for any precursor on a layer.", "The layer is one packing in a small periodic cell, on an ideal slab, and a missing molecule repeats in every cell. A real layer has a range of gaps, and boundaries and dirt, and can spread aside to make room. A co-reactant can also change it, as by hydrolysing a silane's remaining ligands. So these numbers don't say whether a real film grows. No barrier in a layer has been checked against a measurement.", "Forty cases on layers were searched again, from another seed and with twice the effort. In r²SCAN+rVV10, 76 bound states moved by 0.06 eV on average (5% of the binding), and three were lower by 0.2 to 0.9 eV. 126 reactions' tops moved by 0.15 eV (13% of their mean distance from the gas's level): 12 were lower by 0.2 to 1.3 eV, and 14 higher by 0.2 to 1.0. Both searches share their potentials and their rules for sites, and can miss the same path.", "Outside the rates, energies are electronic ones, extrapolated to no smearing, with no zero-point, thermal or entropy terms and no spin–orbit coupling. They hold for this slab and coverage, and the slab's size wasn't varied for this case.", "These are calculated steps on ideal slabs, and no forecast of whether or where a film grows, even where the methods agree. A rule that we built on such steps called 22 of 50 published cases of selective deposition rightly (44%), where always saying “no selectivity” gets 25."], "on_the_full_layer": {"the_layer_alone": {"room_above_the_roomiest_site_Å": 2.5, "work_function_eV": 3.07, "dipole_e_Å": 1.56}, "binding": {"value": {"quantity": "adsorption energy of the whole precursor, which is negative where it binds", "eV": {"r²SCAN+rVV10": -0.58, "optB88-vdW": -0.68, "rev-vdW-DF2": -0.45}, "agreement": "The slab's 3 methods with dispersion agree on the sign, and span 0.23 eV, or 40% of r²SCAN+rVV10's value."}, "held_by": "no bond or hydrogen bond, going by distances", "shortest_distances_Å": {"its H to an inhibitor's H": 2.23}, "height_of_its_Hf_above_the_undisturbed_layer's_highest_heavy_atom_Å": 3.6, "bader_charge_of_the_bound_molecule_e": 0.0}, "reactions": [{"sort": "scission of its Hf–Me bond", "equation": "Hf(MeCp)₂Me₂ → Hf(MeCp)₂Me* + Me*"}, {"sort": "scission of one of its C–H bonds", "equation": "Hf(MeCp)₂Me₂ → C₁₄H₁₉Hf* + H*, by C–H scission", "outcome": "DFT converged a saddle.", "doubts": ["Some of these results are doubtful; see the notes after them."], "values": [{"quantity": "energy of the saddle, from the layer and the gas apart", "eV": {"r²SCAN+rVV10": 0.78, "optB88-vdW": 0.78, "rev-vdW-DF2": 1.07}, "agreement": "The slab's 3 methods with dispersion agree on the sign, and span 0.29 eV, or 37% of r²SCAN+rVV10's value."}, {"quantity": "barrier, from the bound precursor to the saddle", "eV": {"r²SCAN+rVV10": 1.36, "optB88-vdW": 1.46, "rev-vdW-DF2": 1.52}, "agreement": "The slab's 3 methods with dispersion span 0.16 eV, or 12% of r²SCAN+rVV10's value."}, {"quantity": "that top less the same reaction's on the clean face, each from its own reactants apart, in its own cell and at its own best site, which needn't be the same one", "eV": {"r²SCAN+rVV10": 0.67, "optB88-vdW": 0.29, "rev-vdW-DF2": 0.54}, "agreement": "The slab's 3 methods with dispersion agree on the sign, and span 0.38 eV, or 57% of r²SCAN+rVV10's value."}, {"quantity": "reaction energy with all the products on the surface, from the layer and the gas apart", "eV": {"r²SCAN+rVV10": 0.06, "optB88-vdW": 0.22, "rev-vdW-DF2": 0.51}, "agreement": "The slab's 3 methods with dispersion agree on the sign, and span 0.45 eV, about a value near zero."}], "states": [{"state": "the reaction's top", "energy_eV": 0.78, "lengths_Å": {"C168–H173": 1.72, "H173–Cu89": 1.81, "C168–Cu107": 2.2}, "height_of_its_Hf_above_the_undisturbed_layer's_highest_heavy_atom_Å": 1.4, "bonded_neighbours_Å": {"Cu89": "H173 1.81, O115 2.21, 9 Cu at 2.47 to 2.58", "Cu107": "H173 1.60, C168 2.20, 9 Cu at 2.50 to 2.62", "C168": "H174 1.08, H175 1.09, C167 1.45, Cu107 2.20"}, "bader_charges_e": {"Cu89": 0.19, "Cu107": 0.17, "C168": -0.14, "H173": -0.13}, "work_function_eV": 3.12, "dipole_e_Å": 1.51}, {"state": "the products on the surface", "energy_eV": 0.06, "lengths_Å": {"C168–H173": 2.82, "H173–Cu89": 1.7, "C168–Cu107": 2.17}, "height_of_its_Hf_above_the_undisturbed_layer's_highest_heavy_atom_Å": 1.4, "bonded_neighbours_Å": {"Cu107": "H173 1.75, C168 2.17, 9 Cu at 2.44 to 2.61", "C168": "H175 1.08, H174 1.10, C167 1.47, Cu107 2.17, Cu105 2.28", "H173": "Cu88 1.69, Cu89 1.70, Cu107 1.75"}, "bader_charges_e": {"Cu89": 0.23, "Cu107": 0.22, "C168": -0.25, "H173": -0.32}, "work_function_eV": 3.15, "dipole_e_Å": 1.48}], "notes_on_the_results": {"doubts": ["Its saddle wasn't followed down to the reactants and the products.", "The search moved inhibitors by up to 3.9 Å across the face, and the energies include that. No barrier to those moves was calculated, so the layer may block more than this shows."]}}, {"sort": "an attack at the O that anchors the inhibitor, with a ligand going to the face's Cu", "equation": "[C₅H₇O₂]* + Hf(MeCp)₂Me₂ → Me* + [C₅H₇O₂]Hf(MeCp)₂Me*", "outcome": "DFT converged a saddle, which in the learned potential leads from the whole precursor to the products. On the way in between the inhibitors, the potential found no hump that lay above both its own top of the reaction and a level 1.1 eV under the gas.", "doubts": ["Some of these results are doubtful; see the notes after them."], "values": [{"quantity": "energy of the saddle, from the layer and the gas apart", "eV": {"r²SCAN+rVV10": 0.3, "optB88-vdW": 0.14, "rev-vdW-DF2": 0.5}, "agreement": "The slab's 3 methods with dispersion agree on the sign, and span 0.36 eV, or 120% of r²SCAN+rVV10's value."}, {"quantity": "barrier, from the bound precursor to the saddle", "eV": {"r²SCAN+rVV10": 0.88, "optB88-vdW": 0.82, "rev-vdW-DF2": 0.95}, "agreement": "The slab's 3 methods with dispersion span 0.13 eV, or 15% of r²SCAN+rVV10's value."}, {"quantity": "reaction energy with all the products on the surface, from the layer and the gas apart", "eV": {"r²SCAN+rVV10": -1.07, "optB88-vdW": -1.32, "rev-vdW-DF2": -1.11}, "agreement": "The slab's 3 methods with dispersion agree on the sign, and span 0.25 eV, or 23% of r²SCAN+rVV10's value."}], "states": [{"state": "the reaction's top", "energy_eV": 0.3, "lengths_Å": {"Hf165–O111": 2.94, "Hf165–C192": 2.32, "C192–Cu97": 2.58}, "height_of_its_Hf_above_the_undisturbed_layer's_highest_heavy_atom_Å": 1.2, "bonded_neighbours_Å": {"Cu97": "9 Cu at 2.48 to 2.58", "O111": "C110 1.25", "Hf165": "12 C at 2.27 to 2.63", "C192": "H195 1.09, H193 1.10, H194 1.10, Hf165 2.32"}, "bader_charges_e": {"Cu97": 0.1, "O111": -1.25, "Hf165": 2.19, "C192": -0.47}, "work_function_eV": 3.17, "dipole_e_Å": 1.48}, {"state": "the products on the surface", "energy_eV": -1.07, "lengths_Å": {"Hf165–O111": 1.97, "Hf165–C192": 5.76, "C192–Cu97": 2.21}, "height_of_its_Hf_above_the_undisturbed_layer's_highest_heavy_atom_Å": 3.6, "bonded_neighbours_Å": {"Cu97": "C192 2.21, 9 Cu at 2.46 to 2.58", "O111": "C110 1.31, Hf165 1.97", "Hf165": "O111 1.97, 11 C at 2.24 to 2.55", "C192": "H195 1.10, H193 1.10, H194 1.10, Cu96 2.18, Cu101 2.20, Cu97 2.21"}, "bader_charges_e": {"Cu97": 0.13, "O111": -1.28, "Hf165": 2.27, "C192": -0.42}, "work_function_eV": 3.0, "dipole_e_Å": 1.61}], "notes_on_the_results": {"doubts": ["Its product is a neutral HfC₁₈H₂₄O₂ with no bond to the face or the layer, which could desorb. That wasn't calculated, so its rate isn't that of anything's staying, and leaves out any escape before that product falls back."]}}], "not_searched": ["The clean face's reaction Hf(MeCp)₂Me₂ → Hf(MeCp)Me₂* + MeCp* wasn't searched here."], "rates": {"celsius": [150, 250, 350], "gas_pressure_Pa": 10, "log10_collisions_with_a_site_per_second": [4.1, 4.1, 4.0], "the_whole_molecule": {"vibrations": "estimated", "entropy_of_adsorption_J_per_mol_K_at_250_C_and_1_bar": -201, "desorption": {"log10_rate_constant_per_second": {"r²SCAN+rVV10": [12.8, "at once", "at once"], "rev-vdW-DF2": ["at once", "at once", "at once"], "optB88-vdW": [11.6, 12.9, "at once"]}}, "log10_share_of_sites_taken_if_it_did_not_react": {"r²SCAN+rVV10": [-8.7, -9.8, -10.5], "rev-vdW-DF2": [-10.2, -11.1, -11.6], "optB88-vdW": [-7.5, -8.8, -9.7], "spread": [2.7, 2.3, 1.9]}}, "reactions": [{"equation": "Hf(MeCp)₂Me₂ → Hf(MeCp)₂Me* + Me*"}, {"equation": "Hf(MeCp)₂Me₂ → C₁₄H₁₉Hf* + H*, by C–H scission", "vibrations": "estimated", "over_its_transition_state_from_the_bound_molecule": {"log10_prefactor_per_second_at_250_C": 12.5, "log10_rate_constant_per_second": {"r²SCAN+rVV10": [-2.0, 0.8, 2.7], "rev-vdW-DF2": [-3.9, -0.8, 1.4], "optB88-vdW": [-3.2, -0.2, 1.9], "spread": [1.9, 1.6, 1.3]}}, "log10_rate_per_site_per_second_if_it_were_the_only_reaction": {"r²SCAN+rVV10": [-10.6, -9.0, -7.9], "rev-vdW-DF2": [-14.2, -11.9, -10.3], "optB88-vdW": [-10.6, -9.0, -7.9], "spread": [3.6, 2.9, 2.4]}}, {"equation": "[C₅H₇O₂]* + Hf(MeCp)₂Me₂ → Me* + [C₅H₇O₂]Hf(MeCp)₂Me*, where the inhibitor's group is in square brackets", "vibrations": "estimated", "over_its_transition_state_from_the_bound_molecule": {"log10_prefactor_per_second_at_250_C": 12.2, "arrhenius_activation_energy_eV_at_250_C": {"r²SCAN+rVV10": 0.84, "rev-vdW-DF2": 0.92, "optB88-vdW": 0.78}, "log10_rate_constant_per_second": {"r²SCAN+rVV10": [2.1, 4.0, 5.4], "rev-vdW-DF2": [1.3, 3.3, 4.8], "optB88-vdW": [2.8, 4.6, 5.8], "spread": [1.5, 1.3, 1.0]}}, "log10_reverse_rate_constant_per_second": {"r²SCAN+rVV10": [-4.0, -0.9, 1.2], "rev-vdW-DF2": [-6.9, -3.3, -0.8], "optB88-vdW": [-5.1, -1.8, 0.5], "spread": [2.9, 2.4, 2.0]}, "log10_rate_of_first_reaching_its_product_per_site_per_second": {"r²SCAN+rVV10": [-6.5, -5.7, -5.2], "rev-vdW-DF2": [-9.0, -7.7, -6.9], "optB88-vdW": [-4.6, -4.2, -3.9], "spread": [4.4, 3.5, 3.0]}, "log10_rate_per_site_per_second_if_it_were_the_only_reaction": {"r²SCAN+rVV10": [-6.5, -5.8, -6.4], "rev-vdW-DF2": [-9.0, -7.7, -6.9], "optB88-vdW": [-4.6, -4.2, -4.5], "spread": [4.4, 3.5, 2.4]}}]}}, "run_times": ["annealing of the layer with the learned potential PET-MAD and D3(BJ), 2 runs (150 to 164 atoms): 570 to 746 s each on 16 vCPUs (AMD EPYC).", "search for the precursor's poses on the layer with the learned potential PET-MAD and D3(BJ), 2 runs (185 to 199 atoms): 1,064 to 1,290 s each on 16 vCPUs (AMD EPYC).", "search for the precursor's reaction in the layer with the learned potential PET-MAD and D3(BJ), 4 runs (185 to 199 atoms): 2,752 to 5,259 s each on 16 vCPUs (AMD EPYC, Intel Xeon).", "r²SCAN+rVV10 relaxation of a molecule in the DFT code, with the learned potential PET-MAD choosing the steps (35 atoms): 57 s on 16 vCPUs (AMD EPYC).", "r²SCAN+rVV10 single point of a molecule in the DFT code, with a search for lower electronic states (35 atoms): 74 s on 16 vCPUs (AMD EPYC).", "r²SCAN+rVV10 relaxation, with the learned potential PET-MAD choosing the steps, 19 runs (150 to 199 atoms): 105 to 1,185 s each on 16 vCPUs (AMD EPYC, Intel Xeon).", "anneals by molecular dynamics, and relaxations with a learned potential, and not DFT, 10 runs (185 to 199 atoms): 60 to 200 s each on one shared H100.", "a run of the DFT code that needed more memory, 15 runs (185 to 199 atoms): 881 to 3,000 s each on 16 vCPUs (AMD EPYC, Intel Xeon).", "r²SCAN+rVV10 single point, with a search for lower electronic states, 2 runs (199 atoms): 639 to 930 s each on 32 vCPUs (AMD EPYC).", "r²SCAN+rVV10 single point, with a search for lower electronic states, 11 runs (150 to 199 atoms): 1,118 to 4,665 s each on 16 vCPUs (AMD EPYC, Intel Xeon).", "r²SCAN+rVV10 search for a saddle in the DFT code, with the learned potential PET-MAD choosing the steps, 8 runs (185 to 199 atoms): 433 to 3,252 s each on 16 vCPUs (AMD EPYC).", "r²SCAN+rVV10 relaxation, with the learned potential PET-MAD choosing the steps (199 atoms): 677 s on 32 vCPUs (AMD EPYC).", "rev-vdW-DF2 single point, with a search for lower electronic states, 3 runs (150 to 199 atoms): 520 to 2,105 s each on 16 vCPUs (AMD EPYC, Intel Xeon).", "optB88-vdW single point, with a search for lower electronic states, 5 runs (150 to 199 atoms): 506 to 3,350 s each on 16 vCPUs (AMD EPYC, Intel Xeon).", "rev-vdW-DF2 single point of a molecule in the DFT code, with a search for lower electronic states (35 atoms): 54 s on 16 vCPUs (AMD EPYC).", "optB88-vdW single point of a molecule in the DFT code, with a search for lower electronic states (35 atoms): 38 s on 16 vCPUs (AMD EPYC).", "rev-vdW-DF2 single point, with a search for lower electronic states, 9 runs (185 to 199 atoms): 406 to 912 s each on 32 vCPUs (AMD EPYC, Intel Xeon).", "optB88-vdW single point, with a search for lower electronic states, 7 runs (185 to 199 atoms): 470 to 1,024 s each on 32 vCPUs (AMD EPYC, Intel Xeon)."]}